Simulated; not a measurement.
{"formula": "Ba(O2)2", "space_group": "C2", "property": "magnetic ground state among collinear orders", "method": {"name": "r²SCAN", "program": "dft", "known_error": "On insulators without a U in our tests, it told rightly whether a magnet has a net moment or is an antiferromagnet in 124 of 135, missed measured ordered moments by 0.4 μB on average, and gave an order to 9 of 22 that really have none. Its competing phases and elements may have used one too. Put on one zero, their energies agreed within 0.13 meV per atom in nine of ten, but about one magnetic run in fifty ended in another state."}, "notes": ["The moments are spins alone, and a site's is that within a sphere whose radius is about 0.4 of its atom's shortest bond.", "A label such as O1 counts that element's sites, in the structure's order.", "Where the moments lie on non-metals, the gap in r²SCAN can be far narrower than a hybrid functional's."], "caution": "Some of these results are doubtful; see the notes after them.", "structure": {"cell": {"a": 8.294, "b": 4.441, "c": 4.421, "beta": 108.78}, "sites": [["Ba", "2a", 0, 0, 0], ["O", "4c", 0.1447, 0.4906, 0.7877], ["O", "4c", 0.1879, 0.2605, 0.6395]], "relaxed_in": "r²SCAN", "starting_structure": "a calculated one from the Alexandria database"}, "values": {"magnetic_order": "antiferromagnetic", "kind_of_order_is_decided_in_this_method": true, "net_moment_μB_per_formula_unit": 0.0, "site_moments_μB": {"O1": [0.3, -0.3], "O2": [0.31, -0.31]}, "list_of_orders": [{"order": "the ground state's order (spins opposed in none of the O2–O2 pairs at 2.81 Å, all of the O1–O2 pairs at 2.84 Å, none at 2.88 Å and all of the O1–O1 pairs at 2.89 Å)", "energy_meV_per_magnetic_atom": -8.5}, {"order": "spins opposed in all of the O2–O2 pairs at 2.81 Å, all of the O1–O2 pairs at 2.84 Å, all at 2.88 Å and all of the O1–O1 pairs at 2.89 Å", "energy_meV_per_magnetic_atom": -7.2}, {"order": "spins opposed in none of the O2–O2 pairs at 2.81 Å, all of the O1–O2 pairs at 2.84 Å, none at 2.88 Å and none of the O1–O1 pairs at 2.89 Å", "energy_meV_per_magnetic_atom": -7.1}, {"order": "parallel spins", "energy_meV_per_magnetic_atom": 0}]}, "ground_state": {"method": "r²SCAN", "program": "dft", "energy_above_hull_meV_per_atom": 86}, "notes_on_the_results": {"notes": ["By their coarse meshes of k-points, the list's energies can be several meV off.", "Spins are parallel out to 1.32 Å, and opposed in all of the O1–O2 pairs at 2.74 Å and in all of the O1–O1 pairs at 2.88 Å.", "This is the lowest state found from ten collinear starts. The list's distances and energies, per O, are from rougher runs with fewer k-points, on the structure relaxed from parallel spins. With the two compared states relaxed and with the full k-points, this state lies 10.9 meV per O below parallel spins. The list leaves out further states, from −7.0 up. In the list, the state at 0 is a metal."]}}